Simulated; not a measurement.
{"film": "amorphous In–Ga–Zn oxide (In:Ga:Zn = 1:4:1)", "defect": "an oxygen vacancy", "method": "Plane-wave PAW DFT in VASP 6.6.1, with the potentials In_d, Ga_d_GW, Zn, O and H, at 450 eV, in a periodic amorphous cell of about 72 metal atoms, made self-consistent at the one k-point (¼, ¼, ¼). Each run begins with a rough one in PBEsol, which in a charged cell gives a BRMIX warning, as it starts from neutral atoms. Every run is a single point at a structure that r²SCAN relaxed in our DFT code, in a cell that a learned potential had quenched. A defect's structure is a minimum from a search about one site. It needn't be the lowest there, nor its charge the stable one. The cell has one defect for about 100 O, and a uniform background cancels any charge. Its O are matched to the perfect film's by the least movement, which also names any vacant site, and a distance from the defect is from the nearest of that site and its H. r²SCAN and LAK are meta-GGAs, and HSE06 is a screened hybrid. A shift is a core electron's binding energy, as XPS sees it, less its element's mean in the perfect cell. An initial-state shift has no hole, and is that of the depth of r²SCAN's 1s level, for the metals too. A shift with the hole comes from the cost in total energy of taking an electron from one atom's O 1s, In 3d, Ga 2p or Zn 2p shell and out of the cell, while the valence electrons relax, without spin, and the atoms and the other core electrons are held. That cost less the 1s level's depth is set against its mean over eight O, or two atoms of that metal, drawn at random from the perfect cell, and the difference is added to the initial-state shift. A defect's cell is aligned with the perfect one on the levels of the half of the atoms that lie furthest from the defect. The atoms described are any hydroxyl's O, the nearest metal to any H on metal and, where electrons are trapped, the nearby metal or pair of metals whose spheres gain most s electrons in r²SCAN. Beside an H, those must also match the metals that hold the electrons in our DFT code. If that leaves no O or no metal, the most changed one is added, which is that within 4 Å whose 1s level the defect moves most, up or down. In, Ga and Zn count as bonded to O within 2.65, 2.35 and 2.5 Å, and to H within 2.45, 2.2 and 2.25, and H to O within 1.3.", "film's_making": "The film is modelled by 8 cubic, periodic and stoichiometric cells of 174 atoms, with no surface and no hydrogen of their own. A learned potential cooled each from a melt, at 10 K/ps from 1,900 to 700 K, at no pressure. r²SCAN relaxed the cells to zero pressure, though a cube keeps a shear stress of about 1 GPa, and aged them: it put a vacancy (neutral, and +2) or a proton at each O, or a hydride beside each metal atom, relaxed, undid that and relaxed again, and kept any form that was over 0.04 eV lower with no O–O or metal–metal bond. A wider search can still find lower ones. A sputtered or ALD film isn't made so, and its structure may differ.", "known_errors": "An initial-state shift can have the wrong sign beside a defect: in our first 450 or so defects, r²SCAN's hole added 0.4 to 1.0 eV at a hydroxyl, and took 0.3 to 1.0 eV from a metal with trapped electrons, 0.2 ± 0.1 from a hydride's metal and 0.1 ± 0.2 from an O beside a vacancy. Beside a charged defect that was alone, with no free carriers, the shifts would be roughly 0.2 eV higher for each positive charge and lower for each negative one, which can be 100% of them, and that isn't added. The few drawn atoms leave the zero of the shifts with a hole unsure by about 0.04 eV, or 8% of a shift of 0.5 eV. In five defects' cells, a cutoff of 600 eV or four k-points moved r²SCAN's shifts by at most 0.01 eV, or 2% of their mean size. Between gases, such shifts were within about 5% of those of PySCF with all electrons, though each metal had only two or three gases. No larger cell was tried, and no second code has repeated a film.", "lab_check": "Against hydroxyls' measured O 1s shifts in eight crystalline hydroxides and oxyhydroxides, r²SCAN's were 14% (0.16 eV) off on average, mostly too small, which passes our bar of 25%. LAK's and HSE06's were 12% off. In amorphous InGaZnO₄, ZnGa₂O₄ and ZnAl₂O₄, seven separations of O 1s from a metal's line, less the same in that metal's own oxide, were 92% (0.23 eV) off in r²SCAN, which misses that bar, though the sources themselves scatter by 0.1 to 0.3 eV. The shifts of metal–metal bonds in GaSe and InSe had the right sign and were 33% too small, but are too few for a test. No shift at a vacancy or a hydride was checked.", "series": "XPS shifts: oxygen vacancies in amorphous In–Ga–Zn oxide (In:Ga:Zn = 1:4:1)", "cell": {"name": "cell 1, site 108", "atoms_with_no_defect": "In12 Ga48 Zn12 O102", "side_Å": 12.91, "film's_density_g/cm³": 5.53}, "charge": "0", "metals_about_the_vacant_site_in_the_perfect_film": "InGa2", "atoms_within_4_Å_of_the_defect_or_described_below,_by_their_numbers_in_this_cell,_xyz_in_Å": "the vacant site: 0.00 0.00 0.00; Ga 34: -0.63 -0.71 -1.25; Ga 24: 1.18 1.10 -0.61; In 5: 1.11 -1.28 1.08; O 128: -0.46 2.51 -0.63; O 158: 2.67 -0.19 -0.61; O 171: -1.95 0.32 -1.96; O 107: -1.27 -2.41 -0.79; O 106: 0.74 -1.01 -2.55; Ga 30: -2.17 1.81 -0.89; O 121: 1.98 2.12 0.79; O 75: -0.47 -2.17 2.03; Ga 38: 2.32 -1.62 -1.73; O 83: 1.53 1.93 -2.23; O 126: 1.91 -0.17 2.76; O 100: -2.99 1.35 0.79; O 156: 1.60 -2.97 -0.59; Ga 56: -1.87 -2.76 0.94; Zn 69: 0.20 3.68 0.73; O 137: -1.35 0.64 3.47; Ga 43: 2.92 1.24 2.16; O 123: -3.06 -1.62 1.81; Ga 47: -2.40 1.80 2.57", "atoms": [{"line": "O 1s of atom 171", "is": "the most changed O within 4 Å", "neighbours_(and_how_many_O_each_metal_has)": "Ga at 1.82 Å (3 O), Ga at 1.84 Å (4 O)", "from_the_defect_Å": 2.78, "in_the_perfect_film": "Ga at 1.80 Å (4 O), Ga at 1.86 Å (4 O), In at 2.50 Å (6 O)", "moved_from_there_Å": 0.17, "initial-state_shift_in_r²SCAN_eV": -0.24, "of_which_the_change_from_the_perfect_film_eV": -0.21, "shift_with_the_hole_eV": {"r²SCAN": -0.46, "LAK": -0.44, "HSE06": -0.48}}, {"line": "Ga 2p of atom 34", "is": "a metal with a share of the trapped electrons", "neighbours": "O at 1.82, 1.88 and 1.91 Å; nearest metal Ga at 2.63 Å", "from_the_defect_Å": 1.57, "in_the_perfect_film": "O at 1.80, 1.85, 1.86 and 1.88 Å; nearest metal Ga at 3.00 Å", "moved_from_there_Å": 0.31, "s_electrons_gained_in_r²SCAN": 0.06, "initial-state_shift_in_r²SCAN_eV": 0.42, "of_which_the_change_from_the_perfect_film_eV": 0.21, "shift_with_the_hole_eV": {"r²SCAN": -0.12, "LAK": -0.12, "HSE06": -0.1}}], "other_atoms_within_4_Å": {"columns": "the atom (and its neighbours), its distance from the defect in Å, its initial-state shift in r²SCAN, and the change in that from the perfect film, in eV", "rows": ["Ga 24 (4 O, was 5 O) 1.72 0.47 0.37", "In 5 (5 O) 2.01 0.14 0.39", "O 128 (InGa2Zn) 2.63 0.50 0.16", "O 158 (In2Ga2, was InGa2) 2.74 -0.05 0.11", "O 107 (InGa2) 2.84 0.45 -0.10", "O 106 (Ga3) 2.84 0.34 -0.12", "Ga 30 (4 O) 2.96 0.08 -0.07", "O 121 (InGa2Zn) 3.00 0.52 -0.01", "O 75 (In2Ga) 3.01 -0.62 0.04", "Ga 38 (4 O) 3.32 0.11 -0.01", "O 83 (InGa2) 3.33 -0.01 0.00", "O 126 (InGa2) 3.36 -0.23 0.01", "O 100 (Ga3) 3.38 0.95 0.00", "O 156 (In2Ga2) 3.42 0.15 -0.05", "Ga 56 (5 O) 3.47 -0.27 -0.03", "Zn 69 (5 O) 3.76 0.69 0.06", "O 137 (InGa2) 3.78 -0.58 0.02", "Ga 43 (4 O) 3.84 0.00 -0.02", "O 123 (InGa2) 3.90 -0.33 -0.01", "Ga 47 (4 O) 3.95 0.24 -0.01"]}, "initial-state_shifts_in_r²SCAN_of_the_cell's_101_O": {"mean_change_from_the_perfect_film_of_the_13_within_4_Å_eV": -0.01, "greatest_eV": {"here": 1.29, "at_the_same_sites_in_the_perfect_film": 1.32}, "number_over_+0.8_eV": {"here": 2, "at_the_same_sites_in_the_perfect_film": 2}}, "mean_seconds_for_one_hole_on_16_vCPUs,_with_the_last_two_starting_from_r²SCAN's_orbitals": {"the start in PBEsol": 328, "r²SCAN": 553, "LAK": 434, "HSE06": 3176}, "run_times": ["r²SCAN ground state, with core levels and field gradients, in VASP, 2 runs (173 to 174 atoms): 453 to 916 s each on 16 vCPUs (AMD EPYC).", "single points with a core hole in r²SCAN, then LAK, then HSE06, in VASP, 2 runs (173 atoms): 3,914 to 5,072 s each on 16 vCPUs (AMD EPYC, Intel Xeon).", "LAK ground state, with core levels and field gradients, in VASP (173 atoms): 973 s on 16 vCPUs (Intel Xeon).", "HSE06 ground state, with core levels and field gradients, in VASP (173 atoms): 3,348 s on 16 vCPUs (AMD EPYC)."]}